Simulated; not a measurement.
{"property": "binding energies and charge levels of a defect pair", "host": "wurtzite GaN", "formula": "GaN", "space_group": "P6_3mc", "defect": "B on a site of Ga next to C on a site of Ga", "symbol": "B_Ga–C_Ga", "method": "The defects' values and the gaps are calculated by DFT, and not measured. The main ones are the hybrid HSE06's, with r²SCAN's beside them where those were obtained. The program is the DFT code, a plane-wave PAW code, at 420 eV, with one mean-value k-point in each supercell. In every functional the cell is held at r²SCAN's lattice, and the host's sites and the distances between them are r²SCAN's. At each charge r²SCAN relaxed many starts in the small cell (sites, bonds made or broken, spins and random moves), and the best of those in the main cell. HSE06 then relaxed the best few at the charges that might be stable, with further starts where a carrier might settle on one atom. Charged cells have Kumagai and Oba's correction (Phys. Rev. B 89, 195205), by our own code, with the static permittivity. Band edges are the perfect crystal's in the same functional, a hybrid's from a coarse mesh plus r²SCAN's change to a fine one, and they aren't shifted to the measured gap. As a check of the size, r²SCAN's lowest structures were relaxed again in the large cell. There is no spin–orbit coupling, dispersion term or vibrational energy. Each run's spin is collinear and fixed. Open shells with no net spin were tried only on dangling bonds in a covalent crystal, or where some moments had turned over by themselves. Holes on separate anions were mostly tried only with parallel spins, so their net spin is undecided.", "known_error": "Against 60 measured levels of pairs, most of them in Si and none a deep one in an oxide, this method's HSE06 missed by 0.09 eV on average and by at most 0.42, so close levels or spins may be in the wrong order, and 14 of the 60 came out metastable or at or beyond a band's edge. Against 18 measured binding energies HSE06 missed by 0.21 eV on average and by at most 0.74, nearly always binding too strongly. Other functionals' values weren't checked against measurements. Levels in wide-gap oxides and nitrides are probably less sure, since they move with the share of exact exchange. The large cell moved about 95% of r²SCAN's levels and bindings by 0.09 eV or less, though it tends to move a layered host's further. Searching 61 defects again, with three times the random moves, found a lower state in HSE06 for 5 of them, by 0.2 to 0.5 eV, and at 7 of 183 stable charges.", "definitions": "The two parts are nearest neighbours of their kinds of site, and an interstitial lies beside its partner or on an atom beside it. A binding energy is the separate parts' energy less the pair's, so it's positive where they attract. At a fixed charge the parts share it in the cheapest way that their counted states allow, which may leave a hole (h⁺) or an electron (e⁻) to the crystal. At a given Fermi level each has its own stable charge, and electrons come and go at that level. A neutral defect is the lowest of its neutral state and its charged ones with their carriers given to the crystal, at the band's edge or self-trapped. Each charge has the lowest sites, shape and spin that were found for it, so a level may join states on unlike sites. Levels are thermodynamic. Stable charges, structures and unlabelled values are HSE06's. A level at or just beyond an edge is of a localised state, and may lie inside the real gap, above all where HSE06's is too narrow. Another functional's values are for the same charges, from its own valence band, and may lie outside its own gap. They're left out where no such state was obtained in it, or its lowest isn't counted. A state isn't counted if a carrier has over 30% of its weight spread on the far half of the atoms, so shallow, hydrogen-like levels are missing, and such a donor or acceptor shows as charged across the gap. Nor is one in which the host breaks down at an extreme charge, by joining its anions with more holes than the parts bring or by further atoms leaving their sites, though most that have a milder charge's shape do count, as do most pairs with v_O at +2. Such states weren't searched in full. A state's energy is its cell's less the perfect cell's, with its electrons exchanged at the valence band's top and no reservoir for its atoms. Its nearest atoms are in Å from its middle. An atom's moment is the spin in its share of the cell, which can be a neighbour's dangling bond's. A small v is a vacancy.", "notes_with_values_in_HSE06_unless_they_name_another_method": [], "band_gap_eV": {"HSE06": 3.2, "r2SCAN": 2.35}, "binding_energies": {"at_fixed_charge": [{"reaction": "B_Ga(0) + C_Ga(+2) → B_Ga–C_Ga(+2)", "binding_eV": {"HSE06": 1.04, "r2SCAN": 0.98, "r2SCAN_in_the_large_cell": 1.02}}, {"reaction": "B_Ga(0) + C_Ga(+1) → B_Ga–C_Ga(+1)", "binding_eV": {"HSE06": 0.61, "r2SCAN": 0.62, "r2SCAN_in_the_large_cell": 0.64}}], "by_fermi_level_in_HSE06": [{"fermi_level": "the valence band's top", "reaction": "B_Ga(+1) + C_Ga(+2) + e⁻ → B_Ga–C_Ga(+2)", "binding_eV": {"HSE06": 0.99}}, {"fermi_level": "mid-gap", "reaction": "B_Ga(0) + C_Ga(+1) → B_Ga–C_Ga(+1)", "binding_eV": {"HSE06": 0.61}}, {"fermi_level": "the conduction band's bottom", "reaction": "B_Ga(0) + C_Ga(+1) → B_Ga–C_Ga(+1)", "binding_eV": {"HSE06": 0.61}}], "between_neutral_defects_in_HSE06": {"binding_eV": {"HSE06": 0.61}, "with_their_carriers_in_the_crystal": ["B_Ga–C_Ga(+1)", "C_Ga(+1)"]}, "further_apart_in_r2SCAN": {"charge": 1, "about": "Some pairings beyond nearest neighbours, on the nearest pair's kinds of site, each relaxed once at its spin, with no search. A negative energy means that it's bound more strongly.", "pairings": [{"sites_apart_Å": 4.5, "energy_above_the_nearest_pair_eV": {"r2SCAN": 0.55}}, {"sites_apart_Å": 4.5, "energy_above_the_nearest_pair_eV": {"r2SCAN": 0.56}}, {"sites_apart_Å": 4.5, "energy_above_the_nearest_pair_eV": {"r2SCAN": 0.59}}]}}, "stable_charges_in_HSE06": [2, 1], "charge_transition_levels": [{"transition": "(+2/+1)", "above_valence_band_eV": {"HSE06": 0.59, "r2SCAN": 0.08, "r2SCAN_in_the_large_cell": 0.11}, "below_conduction_band_in_HSE06_eV": 2.61}], "parts_alone": {"B_Ga": {"stable_charges_in_HSE06": [1, 0], "charge_transition_levels": [{"transition": "(+1/0)", "above_valence_band_eV": {"HSE06": 0.04, "r2SCAN": -0.42, "r2SCAN_in_the_large_cell": -0.44}, "below_conduction_band_in_HSE06_eV": 3.15}]}, "C_Ga": {"stable_charges_in_HSE06": [2, 1], "charge_transition_levels": [{"transition": "(+2/+1)", "above_valence_band_eV": {"HSE06": 0.16, "r2SCAN": -0.27, "r2SCAN_in_the_large_cell": -0.27}, "below_conduction_band_in_HSE06_eV": 3.04}]}}, "states": [{"method": "HSE06", "charge": 3, "stable_for_fermi_levels_eV": null, "net_spin_μB": 2, "structure": "One C lies 0.60 Å from a 4-fold site of Ga, with 3 N at 1.36 to 1.39 Å. One B lies 0.54 Å from a 4-fold site of Ga, with 3 N at 1.51 to 1.53 Å. Those two atoms are 3.90 Å apart. Its largest moments, in μB, are 0.84 on N and 0.81 on N.", "energy_eV": {"HSE06": 7163.071}, "of_which_Kumagai_Oba_correction_eV": 0.904}, {"method": "HSE06", "charge": 2, "stable_for_fermi_levels_eV": [0.0, 0.59], "net_spin_μB": 1, "structure": "One B lies 0.53 Å from a 4-fold site of Ga, with 3 N at 1.52 to 1.53 Å. One C lies 0.69 Å from a 4-fold site of Ga, with 3 N at 1.32 to 1.44 Å. Those two atoms are 4.00 Å apart. Its largest moments, in μB, are 0.85 on N.", "energy_eV": {"HSE06": 7162.12}, "of_which_Kumagai_Oba_correction_eV": 0.288, "nearest_atoms": ["B 0.00 -1.51 1.31", "C 0.00 1.51 -1.31", "N 0.00 1.29 -0.01", "N 1.25 1.74 -1.99", "N -1.26 1.75 -1.99", "N 1.33 -1.85 0.64", "N -1.32 -1.85 0.64", "N 0.01 -1.12 2.79", "Ga -1.57 3.70 -1.43", "Ga 1.57 3.70 -1.43", "N 0.00 -1.24 -2.21"], "next_state_found": {"method": "HSE06", "higher_by_eV": {"HSE06": 0.18}, "net_spin_μB": 1, "structure": "One B lies 0.55 Å from a 4-fold site of Ga, with 3 N at 1.52 to 1.53 Å. One C lies 0.49 Å from a 4-fold site of Ga, with 3 N at 1.32 to 1.45 Å. Those two atoms are 3.22 Å apart. Its largest moments, in μB, are 0.85 on N."}}, {"method": "HSE06", "charge": 1, "stable_for_fermi_levels_eV": [0.59, 3.2], "net_spin_μB": 0, "structure": "One B lies 0.54 Å from a 4-fold site of Ga, with 3 N at 1.52 to 1.53 Å. One C lies 0.67 Å from a 4-fold site of Ga, with 3 N at 1.32 to 1.45 Å. Those two atoms are 3.99 Å apart.", "energy_eV": {"HSE06": 7162.709}, "of_which_Kumagai_Oba_correction_eV": -0.02, "nearest_atoms": ["B 0.00 -1.50 1.31", "C 0.00 1.50 -1.31", "N 0.00 1.32 -0.01", "N 1.25 1.77 -1.99", "N -1.26 1.77 -1.99", "N 1.32 -1.84 0.64", "N -1.31 -1.84 0.64", "N 0.01 -1.10 2.79", "N 0.00 -1.05 -2.15", "Ga -1.57 3.71 -1.43", "Ga 1.57 3.71 -1.44"], "next_state_found": {"method": "HSE06", "higher_by_eV": {"HSE06": 0.4}, "net_spin_μB": 0, "structure": "One B lies 0.49 Å from a 4-fold site of Ga, with 3 N at 1.52 to 1.54 Å. One C lies on a 4-fold site of Ga, with 4 N at 1.45 to 1.61 Å. Those two atoms are 3.63 Å apart."}}, {"method": "HSE06", "charge": 0, "stable_for_fermi_levels_eV": null, "net_spin_μB": 1, "structure": "One C lies 0.51 Å from a 4-fold site of Ga, with 3 N at 1.47 to 1.48 Å. One B lies on a 4-fold site of Ga, with 4 N at 1.52 to 1.72 Å. Those two atoms are 3.67 Å apart. Its largest moments, in μB, are 0.62 on C.", "energy_eV": {"HSE06": 7166.113}, "of_which_Kumagai_Oba_correction_eV": 0}, {"method": "HSE06", "charge": -1, "stable_for_fermi_levels_eV": null, "net_spin_μB": 0, "structure": "One C lies 0.78 Å from a 4-fold site of Ga, with 3 N at 1.29 to 1.46 Å. One B lies on a 4-fold site of Ga, with 4 N at 1.53 to 1.71 Å. Those two atoms are 3.92 Å apart. Of the host's other atoms, these have drawn apart: Ga–N from 1.95 to 2.74 Å.", "energy_eV": {"HSE06": 7169.864}, "of_which_Kumagai_Oba_correction_eV": 0.324}], "search": {"charges_tried": [-1, 0, 1, 2, 3], "r2SCAN_relaxations_in_the_small_cell": 402, "r2SCAN_relaxations_in_the_main_cell": 42, "HSE06_relaxations": 14}, "host_crystal": {"lattice": "relaxed in r²SCAN", "primitive_cell_Å": ["3.1830 0.0000 0.0000", "-1.5915 2.7566 0.0000", "0.0000 0.0000 5.1833"], "atoms_Å": ["Ga 0.0000 1.8377 0.0001", "Ga 1.5915 0.9189 2.5917", "N 0.0000 1.8377 1.9530", "N 1.5915 0.9189 4.5447"], "static_permittivity_in_r2SCAN_xx_yy_zz": [9.6, 9.6, 10.6], "supercells": {"small": {"atoms": 72, "nearest_image_Å": 9.9}, "main": {"atoms": 156, "nearest_image_Å": 12.6, "matrix": [[3, -1, 1], [-2, -3, 2], [1, -2, -2]], "k_point": [0.23, 0.27, 0.25]}, "large": {"atoms": 312, "nearest_image_Å": 16.4}}}, "run_times": ["search of many r²SCAN relaxations, four at a time, in the small cell, 8 runs (72 atoms): 838 to 3,880 s each on 16 vCPUs (AMD EPYC, Intel Xeon).", "r²SCAN relaxation, in the main cell, 47 runs: 49 to 329 s each on 8 vCPUs (AMD EPYC).", "HSE06 band edges, in the primitive cell (4 atoms): 11 s on 32 vCPUs (AMD EPYC).", "r²SCAN band edges, in the primitive cell, 2 runs (4 atoms): 6 to 9 s each on 32 vCPUs (AMD EPYC).", "HSE06 relaxation, in the main cell, 15 runs: 6 to 13 s each on one H100.", "r²SCAN relaxation, in the large cell: 58 s on 32 vCPUs (AMD EPYC).", "r²SCAN relaxation, in the large cell, 2 runs: 6 to 9 s each on one H100."]}